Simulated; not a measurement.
{"formula": "Rb3Fe2S4", "space_group": "Pnma", "property": "band gap and magnetic moments under pressure", "method": {"name": "r²SCAN+rVV10, from cells of slightly less and more volume with the shape and atoms relaxed, at 0 K", "program": "dft", "known_error": "In our tests of r²SCAN on nine mostly stiff crystals without moments, the gap's dE/d ln V was on average 1.0 eV from the measured one and its dE/dP 7 meV per GPa, though a soft crystal's error per GPa can be many times that, and those tests say nothing of a magnet's slopes."}, "notes": ["The remaining notes are on the crystal's structure and ground state.", "Without a U, the gap in r²SCAN+rVV10 of a compound with moments on an open d shell can be several times too narrow.", "r²SCAN+rVV10 can choose the wrong magnetic order, or give one to a crystal that really has none."], "caution": "Some of these results are doubtful; see the notes after them.", "structure": {"cell": {"a": 7.357, "b": 10.992, "c": 11.912}, "sites": [["Rb", "4c", 0.0815, 0.25, 0.2291], ["Rb", "8d", 0.0666, 0.0707, 0.8624], ["Fe", "8d", 0.0517, 0.1234, 0.5309], ["S", "4c", 0.2811, 0.25, 0.4698], ["S", "4c", 0.4148, 0.25, 0.8449], ["S", "8d", 0.1488, 0.555, 0.6076]], "relaxed_in": "r²SCAN+rVV10", "starting_structure": "a calculated one from the Materials Project"}, "values": {"gap_slope_with_pressure_meV_per_GPa": 10.9, "gap_slope_with_log_volume_eV": -0.3, "least_direct_gap_slope_with_log_volume_eV": -0.43, "log_moment_slope_with_log_volume": 0.14, "hydrostatic_bulk_modulus_GPa": 27.3}, "ground_state": {"method": "r²SCAN+rVV10", "program": "dft", "energy_above_hull_meV_per_atom": 0, "band_gap_eV": 1.28, "magnetic_order": "antiferromagnetic"}, "notes_on_the_results": {"notes": ["With 2% less and more volume (steps of 0.02 in ln V), and the shape and atoms relaxed, in the same magnetic order, the pressure changes by +0.58 and −0.52 GPa, which is a bulk modulus of 27.3 GPa. Each 1% of volume changes a by 0.33%, b by 0.32% and c by 0.35%.", "The r²SCAN+rVV10 gap changes by +3 meV when squeezed and by −9 meV when stretched, so dE/d ln V is −0.30 eV and dE/dP is 10.9 meV per GPa. The two sides differ, so that slope is rough.", "The least direct gap changes by +9 meV when squeezed and by −9 meV when stretched, so its dE/d ln V is −0.43 eV and its dE/dP is 15.9 meV per GPa.", "The integral of the spin density's size, which is 0.90 μB per atom, changes by −0.29% when squeezed and by +0.27% when stretched, so d ln m/d ln V is 0.14.", "A slope of under 1 eV in the volume is within the method's error, so even its sign is unsure."]}, "run_times": {"this_property": ["r²SCAN+rVV10 relaxation in a fixed cell, 6 runs (36 atoms, 54 k-points, spin-polarised): from 57 s (1 step) to 3.2 min (5 steps) on 16 vCPUs, summing to 12 min.", "r²SCAN+rVV10 single point with band energies, 3 runs (36 atoms, 54 k-points, spin-polarised): from 73 s to 76 s (both of those: bands at 26 k-points) on 16 vCPUs (AMD EPYC), summing to 3.7 min.", "Together these used 4.3 vCPU-hours."]}}